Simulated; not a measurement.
{"formula": "SrCuScTe2S", "space_group": "Cmcm", "property": "surface energy and band edges", "of": {"face": "(1 3 0)", "termination": "Cu, with SrS at 0.83 Å beneath it as cut"}, "method": {"name": "r²SCAN on a slab, with HSE06 for the band edges that are marked so", "program": "dft", "known_error": "In our tests on ten faces, ionisation energies were on average 0.4 eV off in HSE06 and 0.8 in r²SCAN, and up to 1.1 and 1.7 too low (MgO), and seven faces' affinities 0.3 and 0.4 eV off on average, and up to 0.9 and 1.2; the surface energy is untested."}, "notes": ["The cut breaks 4.1 Sc–Te (2.92 Å), 4.1 Sr–Te (3.44 Å), 2.1 Cu–S (2.36 Å) and 2.1 Sr–S (3.07 Å) bonds per nm², besides 4.1 Cu–Sc (3.30 Å) contacts, for the two new faces together.", "The slab is bare and stoichiometric. A learned potential (PET-OMat) chose its cut and starting positions, from which r²SCAN relaxed it, with its middle held. A reconstruction may have been missed.", "The values leave out spin–orbit coupling.", "The remaining notes are on the crystal's structure and ground state.", "r²SCAN puts Cu's and Ag's filled d levels too high, so such a compound's gap is typically 0.6 to 1.1 eV too narrow, and can close."], "structure": {"cell": {"a": 4.111, "b": 14.204, "c": 10.253}, "sites": [["Sr", "4c", 0, 0.2769, 0.25], ["Cu", "4c", 0, 0.5184, 0.25], ["Sc", "4a", 0, 0, 0], ["Te", "8f", 0, 0.3602, 0.5586], ["S", "4c", 0, 0.9373, 0.25]], "relaxed_in": "r²SCAN", "starting_structure": "a calculated one from the Open Quantum Materials Database", "slab": {"atoms": 72, "thickness_A": 18.6, "surface_cell": {"a": 9.41, "b": 10.25, "gamma": 90.0}}}, "values": {"surface_energy_J_per_m2": 0.36, "ionisation_energy_eV": 4.28, "electron_affinity_eV": 3.71, "ionisation_energy_hse06_eV": 4.61, "electron_affinity_hse06_eV": 3.55, "gap_at_face_eV": 0.56, "tensile_surface_stress_averaged_over_directions_N_per_m": 0.7, "outer_atoms_move_out_from_slab_middle_A": {"Cu": -0.75}}, "ground_state": {"method": "r²SCAN", "program": "dft", "energy_above_hull_meV_per_atom": 45, "magnetic_order": "none"}, "run_times": {"this_property": ["The learned potential PET-OMat, first guess at the structure, which DFT may not use (12 atoms): 8 s on 4 vCPUs (Intel Xeon).", "The learned potential PET-OMat, screening and relaxations of candidate slabs, 3 runs (at most 128 atoms): from 33 s (1 face) to 5.0 min (13 faces) on 16 vCPUs, summing to 6.9 min.", "r²SCAN relaxation in a fixed cell, 6 runs (cell with vacuum): from 48 s (36 atoms, 12 k-points, 6 steps) to 2.6 min (60 atoms, 12 k-points, 5 steps) on 16 vCPUs (Intel Xeon), summing to 10 min.", "r²SCAN single point, 8 runs (cell with vacuum): from 17 s (48 atoms, 4 k-points) to 2.7 min (72 atoms, 14 k-points) on 16 vCPUs (Intel Xeon), summing to 7.7 min.", "r²SCAN single point, 4 runs: from 27 s (12 atoms, 99 k-points) to 61 s (36 atoms, 4 k-points, cell with vacuum) on 4 vCPUs (Intel Xeon), summing to 2.9 min.", "r²SCAN single point with band energies, 3 runs (cell with vacuum): from 2.0 min (72 atoms, 9 k-points, bands at 12 k-points) to 9.2 min (72 atoms, 14 k-points, bands at 21 k-points) on 16 vCPUs (Intel Xeon), summing to 15 min.", "r²SCAN single point with band energies (12 atoms, 81 k-points, bands at 1 k-point): 15 s on 4 vCPUs (Intel Xeon).", "HSE06 single point with band energies (12 atoms, 81 k-points, bands at 3 k-points): 51 s on 16 vCPUs (Intel Xeon).", "HSE06 single point (12 atoms, 81 k-points): 2.6 min on 16 vCPUs (AMD EPYC).", "HSE06 single point, 3 runs (cell with vacuum): from 2.2 min (36 atoms, 4 k-points) to 5.2 min (48 atoms, 8 k-points) on 16 vCPUs (Intel Xeon), summing to 11 min.", "Together these used 15 vCPU-hours.", "These runs were for 3 cuts of its faces together."]}}